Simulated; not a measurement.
{"formula": "La4CBi2", "space_group": "I4/mmm", "property": "Bader charges", "method": {"name": "r²SCAN+rVV10, with Bader's analysis of the density", "program": "our DFT code", "known_error": "In our tests on over 100 crystals, our DFT code's and VASP's mean charges of an element differed by 0.01 e in the median, and by about 0.3 e at most, in perchlorates, where our DFT code's match a calculation with all the electrons."}, "notes": ["Sites are numbered by element in the order of the structure's list, and are given only where an element's atoms differ by 0.05 e or more.", "A Bader charge is not an oxidation state: in a salt it's usually smaller, and in an alloy it also counts how the atoms share the space.", "Our own script averages the atoms' charges, and gives any maximum of the density on a bond between two like atoms of a non-metal or metalloid to those atoms.", "Electrons between the atoms, as in an electride, count as an atom's unless the density has a maximum there.", "The values leave out spin–orbit coupling."], "structure": {"cell": {"a": 5.136, "c": 16.753}, "sites": [["La", "4c", 0, 0.5, 0], ["La", "4e", 0, 0, 0.1573], ["C", "2a", 0, 0, 0], ["Bi", "4e", 0, 0, 0.3588]], "relaxed_in": "r²SCAN+rVV10", "starting_structure": "a calculated one from the Alexandria database"}, "values": {"mean_charges_e": {"La": 1.37, "C": -2.0, "Bi": -1.74}, "charges_of_unlike_sites_e": {"La1": 1.33, "La2": 1.41}, "mean_basin_volumes_Å3": {"La": 25.6, "C": 17.0, "Bi": 50.8}}, "ground_state": {"method": "r²SCAN+rVV10", "program": "our DFT code", "energy_above_hull_meV_per_atom": 36, "magnetic_order": "none"}, "run_times": {"this_property": ["Our DFT code, r²SCAN+rVV10 single point with Bader charges (7 atoms, 392 k-points): 27 s on 4 vCPUs (AMD EPYC)."]}}